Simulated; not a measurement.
{"formula": "GeSiSe3", "space_group": "C2/m", "property": "orbital make-up of the electronic states", "method": {"name": "r²SCAN+rVV10, with Löwdin's projections of the states", "program": "our DFT code", "known_error": "In our tests on 61 crystals, our DFT code and VASP agreed within 0.05 eV on a centre and 1 point on a share nine times in ten, but another choice of orbitals often changes a share by 10 to 60% of itself, and typically moves a centre by 0.1 eV, or by 0.3 for an early metal's d and 0.7 for a metal's p."}, "notes": ["Our DFT code projects the states on free atoms' orbitals, made orthogonal by Löwdin's method, and our own script averages over energy, so counts and shares are approximate.", "A shell's centre is the mean energy of the middle 80% of its filled states, over all its element's atoms, and its marks are the means around their 10% and 90% points. Its count includes its share of the bonds, so a formally empty shell has one too.", "Energies are from the valence-band top, and states are counted down to −17 eV. A shell may have gaps between its marks, so its centre is a mean and needn't be a level. Weight in a distant band can pull a mark far out, and the centre too.", "The shares of the highest filled and the lowest empty state are means over any states that are degenerate with them. Those within 0.3 eV can differ, since a flatter band nearby can outweigh that state.", "The rest of the states lies in shells that aren't named, such as most elements' outer s, or in no orbital, as between the atoms.", "These states are calculated without spin–orbit coupling, which would split Se 4p."], "caution": "The crystal's structure or ground state is in some doubt; see the notes after the results.", "structure": {"cell": {"a": 11.943, "b": 3.627, "c": 11.646, "beta": 91.08}, "sites": [["Ge", "4i", 0.101, 0, 0.1245], ["Si", "4i", 0.3911, 0, 0.296], ["Se", "4i", 0.1478, 0, 0.5868], ["Se", "4i", 0.312, 0, 0.1205], ["Se", "4i", 0.4155, 0, 0.7193]], "relaxed_in": "r²SCAN+rVV10", "starting_structure": "a calculated one from the Alexandria database"}, "values": {"filled_shells": {"Ge 4s": {"electrons_per_atom": 1.8, "centre_eV": -6.99, "lower_mark_eV": -11.0, "upper_mark_eV": -1.3}, "Ge 4p": {"electrons_per_atom": 2.0, "centre_eV": null, "lower_mark_eV": null, "upper_mark_eV": -1.3}, "Si 3p": {"electrons_per_atom": 2.3, "centre_eV": null, "lower_mark_eV": null, "upper_mark_eV": -3.0}, "Se 4p": {"electrons_per_atom": 4.4, "centre_eV": -3.21, "lower_mark_eV": -6.9, "upper_mark_eV": -1.0}}, "shares_within_0.3_eV_of_the_valence_band_top_percent": {"Se 4p": 95, "Si 3p": 2, "the rest": 2}, "shares_within_0.3_eV_of_the_conduction_band_bottom_percent": {"Si 3p": 26, "Se 4p": 21, "Ge 4p": 18, "Ge 4s": 2, "the rest": 33}, "shares_of_the_highest_filled_state_percent": {"Se 4p": 97, "Si 3p": 2, "the rest": 2}, "shares_of_the_lowest_empty_state_percent": {"Si 3p": 29, "Ge 4p": 18, "Se 4p": 17, "Ge 4s": 2, "the rest": 34}}, "ground_state": {"method": "r²SCAN+rVV10", "program": "our DFT code", "energy_above_hull_meV_per_atom": 63, "magnetic_order": "none"}, "notes_on_the_results": {"notes": ["Part of Ge 4p lies far down, among the s bands, which pull its lower mark down to −11.9 eV, and can pull its centre too, which comes out at −3.86 eV, so neither is given as a value.", "Part of Si 3p lies far down, among the s bands, which pull its lower mark down to −13.8 eV, and can pull its centre too, which comes out at −6.52 eV, so neither is given as a value.", "The remaining notes are on the crystal's structure and ground state.", "At its size, the gap in r²SCAN+rVV10 is typically 20 to 40% too narrow, by our tests, and can be under half the real one."]}, "run_times": {"this_property": ["Our DFT code, r²SCAN+rVV10 single point with density of states (10 atoms, 147 k-points, 1,280-point k-mesh for the density of states): 34 s on 16 vCPUs (AMD EPYC)."]}}